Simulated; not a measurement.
{"formula": "TmPO4", "space_group": "I4_1/amd", "property": "the electronic and static permittivities, Born charges and optical vibrations at Γ", "method": {"name": "the dielectric response, starting from the crystal as relaxed in PBE", "program": "our DFT code", "run_in": "PBE", "as_run": ["Our DFT code calculated the response to a field and the vibrations at Γ by perturbation theory in PBE, for the relaxed crystal."], "by_quantity": ["birefringence: PBE, of the electrons alone, at long wavelengths; in size", "refractive index: PBE, of the electrons alone, at long wavelengths"], "in_general": "Perturbation theory gives the electronic permittivity and, except in most magnets, the Born charges. Where it can't take the ground state's functional, another stands in. Harmonic vibrations give the ions' part. Against measurements, r²SCAN's electronic permittivity was typically 5% off (HSE06's 2%), at worst 31% high or 66% low, and the top frequency 3%. Across 120 crystals, r²SCAN's static permittivity was typically 4% off below 20, and 21% above. Our DFT code gives the electrons' response and force constants. A repeat uses VASP. Our own scripts take slopes where runs give only forces or Berry phases, impose symmetry and sum rules, find the modes, and apply Gonze and Lee's formulas.", "caveats": ["Our PAW files hold the 4f electrons of Tm in the core, as those of a trivalent ion, so its 4f moments and levels are left out unless a method treats that shell by name."]}, "notes": ["Our DFT code calculated the response to a field and the vibrations at Γ by perturbation theory in PBE, for the relaxed crystal."], "values": {"electronic_permittivity": 3.27, "static_permittivity": 9.4, "refractive_index": 1.809, "birefringence": 0.109, "lowest_optical_vibration_at_Γ_in_cm⁻¹": 124, "highest_vibration_at_Γ_without_the_longitudinal_shift_in_cm⁻¹": 1020, "highest_vibration_at_Γ_with_the_longitudinal_shift_in_cm⁻¹": 1144}, "structure": {"origin_choice": 2, "cell": {"a": 6.887, "c": 5.99}, "sites": [["Tm", "4a", 0, 0.75, 0.125], ["P", "4b", 0, 0.25, 0.375], ["O", "16h", 0, 0.0742, 0.2119]], "relaxed_in": "PBE", "starting_structure": "a measured one from the Crystallography Open Database"}, "notes_on_the_results": {"notes": ["Electronic permittivity ε∞, with the ions held: 3.14 in the plane of a and b and 3.54 along c, with a mean of 3.27. Well below the gap and above the vibrations, the mean gives a refractive index of 1.809, and the birefringence is 0.109, with the higher index for a field along c.", "Born charges in e, as means over directions: Tm +3.93, P +3.68 (principal values +3.33, +3.33 and +4.38), O −1.90 (principal values −2.91, −1.78 and −1.02).", "Static permittivity, with the ions free and the cell held: 8.95 in the plane of a and b and 10.3 along c, with a mean of 9.39. Of the 6.12 that the ions add to the mean, 3.05 comes from the vibration at 186 cm⁻¹ (kinetic energy 48% O, 35% Tm and 17% P), 1.83 from that at 251 cm⁻¹ (55% O, 35% Tm and 10% P) and 0.56 from that at 947 cm⁻¹ (58% O and 42% P). The polar vibrations' mean frequency, weighted by what each adds and taken over inverse squares, is 226 cm⁻¹.", "Optical vibrations at Γ, without the longitudinal shift, run from 124 to 1020 cm⁻¹, and number 33. The lowest one's kinetic energy is 100% O, and the highest one's 60% O and 40% P. With the field that a long polar wave brings, the highest frequency in any direction is 1144 cm⁻¹, and that vibration's kinetic energy is 53% O and 47% P."]}, "run_times": {"this_calculation": ["Our DFT code, PBE DFPT Γ-point phonons, permittivity and Born charges with their ground state (12 atoms, 4×4×4 k-mesh): 58 s on 4 vCPUs (AMD EPYC)."]}}